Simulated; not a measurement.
{"formula": "BaAl2O4", "space_group": "P6_322", "property": "refractive index and optical absorption", "method": {"name": "r²SCAN by independent particles, moved to HSE06's gap, without excitons, local fields, phonons or spin–orbit coupling", "program": "dft", "known_error": "In our tests on 54 crystals with direct gaps over 1.2 eV, it missed the refractive index measured below the gap by 3% on average, while Abbe numbers were about a quarter too high, and absorption near the edge was often only half the measured."}, "notes": ["Coordinates of k are in the reciprocal axes of the conventional cell.", "The remaining notes are on the crystal's structure and ground state.", "The gap in r²SCAN is typically 20 to 30% too narrow, by our tests."], "values": {"refractive_index_at_long_wavelengths": 1.66, "electronic_permittivity": 2.76, "refractive_index_at_589_nm": 1.68, "birefringence_at_long_wavelengths": 0.005, "birefringence_at_589_nm": 0.005, "abbe_number": 57, "onset_of_direct_absorption_at_1_per_μm_eV": 6.46, "onset_above_band_gap_eV": 0.85, "onset_of_direct_absorption_at_10_per_μm_eV": 7.02, "direct_absorption_at_589_nm_per_μm": 0, "efficiency_of_an_ideal_solar_cell_0.5_μm_thick_by_direct_absorption_percent": 0.0}, "measured": ["Measured on BaAl2O4 (P63): refractive index 1.683 (at 589 nm)."], "structure": {"cell": {"a": 5.203, "c": 8.894}, "sites": [["Ba", "2b", 0, 0, 0.25], ["Al", "4f", "1/3", "2/3", 0.0541], ["O", "2c", "1/3", "2/3", 0.25], ["O", "6g", 0.6463, 0, 0]], "relaxed_in": "r²SCAN", "starting_structure": "a calculated one from the Materials Project"}, "ground_state": {"method": "r²SCAN", "program": "dft", "energy_above_hull_meV_per_atom": 0, "magnetic_order": "none"}, "notes_on_the_results": {"notes": ["Every transition is moved up by 1.07 eV, which makes the least direct gap 5.77 eV, as in HSE06. The band gap in HSE06 is 5.61 eV, and without phonons nothing is absorbed between the two.", "The transition across r²SCAN's least direct gap, at a point near k = (0, 0, 0.07), is forbidden or nearly so: its Kane energy 2|p|²/m is under 0.01 eV. The first transition at that point whose mean Kane energy is 1 eV or more lies 0.71 eV higher.", "Direct absorption that is under 1 per μm, but can still matter in a thick piece, begins at the least direct gap of 5.77 eV.", "The polarisations' onsets lie close together: their spread, from where one reaches 1 per μm to where all do, is 0.05 eV.", "Up to 13 eV, the mean ε₂, smoothed, has peaks of 3.0 at 8.9 eV, 3.9 at 10.0 eV and 2.6 at 11.2 eV.", "The onsets share the error of HSE06's gap. In our tests on crystals other than halides to which it gave 4 to 6 eV, HSE06 missed 14 measured band gaps by 0.4 eV on average, nearly always too narrow, and 28 edges of absorption by as much, either way."]}, "run_times": {"this_property": ["HSE06 single point with band energies (14 atoms, 48 k-points, bands at 3 k-points): 83 s on 16 vCPUs (Intel Xeon).", "r²SCAN single point with independent-particle optics, 2 runs (14 atoms, 108 k-points): 8 s (1 k-point for the optics, 38 empty bands) and 2.9 min (55 empty bands) on 4 vCPUs (AMD EPYC).", "Together these used 34 vCPU-minutes."]}}